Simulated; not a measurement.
{"fragment": "SiH2I", "formula": "SiH2I", "covered_by": "I*, 5 in the cell, or 5.1 a nm²", "face": "CsCl-type RuSi(110)", "about": "Part of a network of reactions for the thermal atomic layer deposition of RuSi on itself. The slab was cut from the crystal at rev-vdW-DF2's lattice (a = 2.931 Å), and is 6.3 Å thick, with its lowest 50% of atoms held and Ru and Si outermost. In rev-vdW-DF2 it had the lowest surface energy of 8 endings of 5 low-index faces that aren't polar, each in its smallest cell, at chemical potentials midway between those of the film's equilibria with its two neighbouring solids. In rev-vdW-DF2's tests of this slab with Cl, CO and an adatom, a finer k-mesh than the energies' moved an energy of adsorption by up to 0.03 eV (1.5%), a wider cell (where the site was the same) by 0.02 eV (1.1%), and more held layers by 0.04 eV (2.2%), where the percentages are of those energies' mean size. The film is taken to be this form of the crystal, though it may grow in another, or be amorphous.", "method": "Plane-wave PAW DFT in our DFT code. rev-vdW-DF2 made the structures and vibrations, from starts that learned potentials proposed, and r²SCAN+rVV10, optB88-vdW and RPBE are single points on those structures. optB88-vdW is close kin to rev-vdW-DF2, so their agreement shows little. RPBE has no dispersion, so it binds large fragments too weakly, to the slab and to each other. A star marks what is adsorbed. Energies are electronic, with no zero-point energy unless they say so. PET-MAD ran with D3 dispersion. The slab is Ru32Si32, with its lowest 32 atoms held, in a cell of 0.97 nm² by 22.5 Å, with a dipole correction. Its k-mesh is 2×2 shifted for structures and 3×3 for energies, which are extrapolated from a Gaussian smearing of 0.2 eV. Each energy had a search for lower electronic states. rev-vdW-DF2's also tested for a magnet, and the other methods have spin only where it found one. In a bond or a structure the slab's atoms are marked (s) and the layer's (l), and z is from the slab's highest atom under the layer alone. Atoms count as bonded within 1.22 times the sum of their covalent radii plus 0.1 Å, and hollows of different stacking aren't told apart. Wavenumbers are with the slab held still, so by the reduced mass the stretch of a bond to one of its atoms is too low, by up to about half where that atom is much the lighter. The layer is held still too, so the stretch of a heavy atom's bond to one of its light atoms can be several times too low. The layer's copies are spectators, and whatever the equation names is added to them. Every structure has that same count, which stay whole on the slab but are arranged anew, and its energy is taken against the layer alone, as its own search arranged it, which needn't be the lowest way. What is added can squeeze the spectators into the rest of a small cell, which can cost more than on a wide face at this coverage. Only a metal atom that is added, bare or in a complex, may bond to spectators, and not if one of its ligands is their like. Any other bond to one counts as another species, and so as another step. Whether such a layer would form, or last at a process's temperature, isn't tested here.", "the_layer_alone_in_rev-vdW-DF2": {"copies_by_their_bonds": {"I to 2 Ru and 1 Si": 3, "I to 1 Ru": 1, "I to 1 Ru and 1 Si": 1}}, "known_errors": ["Against 9 binding energies of H, O and small molecules on Ru, Rh and Ir, derived from measurements, the mean absolute error was 0.33 eV (29% of the mean size) in rev-vdW-DF2, 0.49 (43%) in r²SCAN+rVV10, 0.33 (29%) in optB88-vdW and 0.29 (25%) in RPBE. In rev-vdW-DF2, all of them were too strong. RPBE's error is mostly that of NH₃ and two alkanes, which it binds too weakly or not at all. In rev-vdW-DF2, 7 differences between them of over 0.2 eV (0.61 on average) were 25% off, and 100% had the right sign. So rev-vdW-DF2 missed our pass mark (0.2 eV and 25%, with differences under 50% off and 85% right in sign). Trends between faces are barely tested. No measured case had a halogen, a precursor or a large ligand, or was on Mo or a compound.", "That check is of clean faces. Among spectators only two values were checked, water's binding among O on Ru and CO's barrier to burning among O on Rh (with 0.44 of a layer, against the measured 0.5), and the mean absolute error was 0.18 eV (20% of the mean size) in rev-vdW-DF2, 0.33 (37%) in r²SCAN+rVV10, 0.18 (21%) in optB88-vdW and 0.27 (30%) in RPBE. These are too few for a pass.", "A lower arrangement may exist. A fragment that is no step's reactant has seldom had such a start.", "Of 161 random states and tops on covered faces, a search twice as long from another seed found one lower by over 0.1 eV for 29 (18%), by 1.12 eV at most, and only a higher one for 25. It found one for 1 of the 2 that had none.", "In 14 random cases with no spin in the narrower cells, VASP's r²SCAN+rVV10 gave the saddles' heights over their two ends within 0.008 eV of this program's on average (1.0% of their mean size), and 0.04 eV at worst."], "search": "The learned potential PET-MAD relaxed 72 starts, and then 32 changes to the lowest. Some were set aside, as it bonded to a spectator (39 starts); two spectators came within bonding distance (1 start); a spectator rose out of contact with the slab (1 start). Another learned potential relaxed the lowest again. DFT relaxed 5 of the proposed structures.", "reaction": "SiH4(g) + HI(g) → SiH2I* + 1.5 H2(g)", "its_energy_eV": {"covered": {"rev-vdW-DF2": -1.41, "r²SCAN+rVV10": -1.49, "optB88-vdW": -1.32, "RPBE": -0.23, "range": "1.26 eV, 113% of their mean size (0.17 eV without RPBE)", "signs": "agree"}, "clean": {"rev-vdW-DF2": -2.31, "r²SCAN+rVV10": -2.42, "optB88-vdW": -2.26, "RPBE": -1.42}}, "rise_from_the_clean_face_eV": {"rev-vdW-DF2": 0.89, "r²SCAN+rVV10": 0.93, "optB88-vdW": 0.94, "RPBE": 1.19, "range": "0.30 eV, 30% of their mean size (0.05 eV without RPBE)", "signs": "agree"}, "in_rev-vdW-DF2": {"bonded": "Si to 2 Ru and 1 Si; H to 1 Ru", "bonded_on_the_clean_face": "Si to 1 Ru; I to 1 Ru", "bonds_to_the_slab_Å": {"Si1–Ru(s)": [2.43, 2.47], "Si1–Si(s)": [2.81], "H3–Ru(s)": [1.72]}, "own_bonds_Å": {"Si1–H2": 1.5, "Si1–H3": 1.7, "Si1–I4": 2.48}, "bader_charge_e": 0.17, "bader_charges_e": {"Si1": 1.68, "H2": -0.62, "H3": -0.42, "I4": -0.46}, "work_function_eV": {"the_layer_alone": 5.14, "with_it": 5.17}, "wavenumbers_cm-1": "38 41 80 213 243 363 377 651 741 1143 1581 2105", "to_the_nearest_spectators_Å": ["H3–I(l) 2.91", "Si1–I(l) 3.25", "H2–I(l) 3.29"], "structure_Å": "Si1 0.00 0.00 1.87; H2 -1.06 0.78 2.60; H3 -0.84 -1.44 1.55; I4 1.32 -0.95 3.75; Si(s) -1.49 1.18 -0.19; Ru(s) 1.05 1.10 -0.02; Ru(s) -0.60 -1.30 -0.15; I(l) -2.22 -3.80 2.53; I(l) 1.62 2.80 2.19; I(l) -2.25 3.85 2.53"}, "run_times": ["a search for a fragment's layers with the learned potential PET-MAD (74 atoms): 927 s on 16 vCPUs (AMD EPYC).", "anneals by molecular dynamics, and relaxations with a learned potential, and not DFT (69 atoms): 64 s on one shared H100.", "relaxations with a learned potential, and not DFT, 2 runs (69 to 73 atoms): 1 to 2 s each on one shared H100.", "rev-vdW-DF2 relaxation of a slab in our DFT code, 10 runs (69 to 73 atoms): 42 to 94 s each on 16 vCPUs (AMD EPYC, Intel Xeon).", "rev-vdW-DF2 single point on a slab in our DFT code, with a search for lower electronic states, 4 runs (69 to 73 atoms): 16 to 209 s each on 16 vCPUs (AMD EPYC).", "a search for a fragment's poses with the learned potential PET-MAD (68 atoms): 140 s on 16 vCPUs (AMD EPYC).", "a search for a fragment's poses among spectators with the learned potential PET-MAD (73 atoms): 223 s on 16 vCPUs (Intel Xeon).", "r²SCAN+rVV10 single point on a slab in our DFT code, with a search for lower electronic states, 2 runs (69 to 73 atoms): 121 to 209 s each on 16 vCPUs (Intel Xeon).", "optB88-vdW single point on a slab in our DFT code, with a search for lower electronic states, 2 runs (69 to 73 atoms): 29 to 51 s each on 16 vCPUs (AMD EPYC).", "RPBE single point on a slab in our DFT code, with a search for lower electronic states, 2 runs (69 to 73 atoms): 35 to 70 s each on 16 vCPUs (AMD EPYC, Intel Xeon).", "rev-vdW-DF2 force constants of an adsorbate by finite differences in our DFT code (73 atoms): 262 s on 16 vCPUs (Intel Xeon)."]}